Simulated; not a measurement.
{"formula": "Ca6Sb3O2", "space_group": "I4/mmm", "property": "relaxed structure and formation energy", "method": {"name": "r²SCAN+rVV10", "program": "dft"}, "notes": ["A learned potential took the relaxation's first steps, and DFT finished it. No distortion of lower symmetry was looked for, except any that an order of spins or orbitals brings, so the crystal may be unstable against one.", "The values with spin–orbit coupling rest on a further run, with no atom moved. All the others leave it out.", "The hull is built from a list of measured and predicted phases of these elements, in the same method. Most of those were relaxed by a learned potential and then loosely by DFT, which in a few left the potential's cell as it was.", "The states at the Fermi level are averaged over about 0.1 eV.", "A label such as Ca1 counts that element's sites, in the structure's order.", "The formation energy is relative to fcc Ca, rhombohedral Sb and O₂ molecules.", "Our list of phases has no other structure of this formula, so none was compared."], "structure": {"cell": {"a": 4.676, "c": 25.072}, "sites": [["Ca", "4e", 0, 0, 0.3073], ["Ca", "8g", 0, 0.5, 0.0858], ["Sb", "2a", 0, 0, 0], ["Sb", "4e", 0, 0, 0.1789], ["O", "4e", 0, 0, 0.398]], "relaxed_in": "r²SCAN+rVV10", "before_relaxation": {"source": "a calculated one from the Alexandria database", "space_group": "I4/mmm", "cell": {"a": 4.719, "c": 25.367}, "sites": [["Ca", "4e", 0, 0, 0.3075], ["Ca", "8g", 0, 0.5, 0.0861], ["Sb", "2a", 0, 0, 0], ["Sb", "4e", 0, 0, 0.1789], ["O", "4e", 0, 0, 0.3978]]}}, "values": {"formation_energy_eV_per_atom": -1.909, "energy_above_hull_meV_per_atom": 85, "cohesive_energy_eV_per_atom": 4.4, "band_gap_eV": 0.0, "states_at_fermi_level_per_eV_per_atom": 0.43, "unenhanced_sommerfeld_coefficient_mJ_per_K2_per_mol_of_atoms": 1.01, "density_g_per_cm3": 3.86, "volume_Å3_per_atom": 24.91, "magnetic_order": "none", "formation_energy_with_spin_orbit_eV_per_atom": -1.913, "band_gap_with_spin_orbit_eV": 0.0, "states_at_fermi_level_with_spin_orbit_per_eV_per_atom": 0.39, "dimensions_of_bonding": 3, "is_polar": false, "nearest_neighbours_Å": {"Ca–O": 2.27, "Ca–Sb": 3.18}, "neighbours": {"Ca1": "1 O at 2.27 Å and 5 Sb (1 at 3.22 and 4 at 3.32 Å)", "Ca2": "2 O at 2.37 Å (160° apart), 4 Sb (2 at 3.18 and 2 at 3.30 Å) and 4 Ca at 3.31 Å", "Sb1": "8 Ca at 3.18 Å [distorted cube]", "Sb2": "9 Ca (1 at 3.22, 4 at 3.30 and 4 at 3.32 Å)", "O": "5 Ca (1 at 2.27 and 4 at 2.37 Å) [OCa₅ square pyramid]"}, "lowest_mixture_of_other_formulas": [{"formula": "Ca4Sb2O", "space_group": "I4/mmm", "share_of_atoms": 0.849, "formation_energy_eV_per_atom": -1.881, "structure_is_from": "the Materials Project"}, {"formula": "CaO", "space_group": "Fm-3m", "share_of_atoms": 0.121, "formation_energy_eV_per_atom": -3.28, "structure_is_from": "the Materials Project"}, {"formula": "Sb", "share_of_atoms": 0.03}], "energy_above_that_mixture_meV_per_atom": 85}, "notes_on_the_results": {"notes": ["No lower state came from starting with parallel or opposed spins."], "on_the_method": {"known_error": "On compounds with a large volume per atom in our tests, it missed measured formation enthalpies by 0.06 eV per atom and volumes by 1.7% on average. Its competing phases and elements may have used any of our builds. Put on one zero, their energies agreed within 0.13 meV per atom in nine of ten, but about one magnetic run in fifty ended in another state."}}, "run_times": {"relaxation_and_ground_state": ["The learned potential PET-MAD, first guess at the structure, which DFT may not use (11 atoms): 9 s on 4 vCPUs (AMD EPYC).", "r²SCAN+rVV10 single point, 4 runs (11 atoms): from 11 s (200 k-points, light settings) to 23 s (324 k-points) on 4 vCPUs, summing to 61 s.", "r²SCAN+rVV10 single point, 7 runs (spin-polarised, light settings): from 9 s to 17 s (both of those: 11 atoms, 243 k-points) on 16 vCPUs (AMD EPYC), summing to 93 s.", "r²SCAN+rVV10 relaxation, 2 runs (11 atoms): 10 s (128 k-points, 5 steps) and 13 s (324 k-points, 4 steps) on 16 vCPUs (AMD EPYC).", "r²SCAN+rVV10 single point with band energies (11 atoms, 243 k-points, bands at 87 k-points): 11 s on 16 vCPUs (AMD EPYC).", "r²SCAN+rVV10 single point with density of states (11 atoms, 72 k-points, 576-point k-mesh for the density of states): 9 s on 16 vCPUs (AMD EPYC).", "r²SCAN+rVV10+SOC single point with density of states (11 atoms, 72 k-points, 576-point k-mesh for the density of states): 24 s on 16 vCPUs (AMD EPYC).", "Together these used 47 vCPU-minutes."]}}